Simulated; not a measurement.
{"formula": "Sr2ZnSi2O7", "space_group": "P-42_1m", "property": "point defect", "of": {"defect": "Zn vacancy"}, "method": {"name": "r²SCAN supercell at one k-point, searched from several starting structures in PBEsol, corrected for its size, and set against HSE06's band edges", "program": "VASP 6.6.1, with our DFT code for the band edges and the permittivity, and pydefect 0.10.1 for the correction"}, "notes": ["Charges from +2 to −2 were calculated, in a supercell of 48 atoms whose images lie 9.5 Å apart. There, at one mean-value k-point, away from Γ, VASP relaxed 29 defect structures with PBEsol, and then, with r²SCAN, the best at each charge that the defect held. A relaxation stops, often at its first step in the second functional, once it is predicted to gain under 4 meV more in the first or 8 meV in the second, and that gain is counted. One that runs out of steps may have up to 50 meV left. The size correction (after Kumagai and Oba) uses a static permittivity of 6.9 to 8.8 by axis.", "Only the nearest neighbours are listed, so longer bonds may be left out.", "The remaining notes are on the crystal's structure and ground state.", "The gap in r²SCAN is typically 20 to 30% too narrow, by our tests."], "caution": "Some of these results are doubtful; see the notes after them.", "structure": {"cell": {"a": 8.002, "c": 5.169}, "sites": [["Sr", "4e", 0.1655, 0.6655, 0.4931], ["Zn", "2a", 0, 0, 0], ["Si", "4e", 0.3613, 0.8613, 0.0529], ["O", "2c", 0, 0.5, 0.8393], ["O", "4e", 0.3603, 0.8603, 0.7432], ["O", "8f", 0.0799, 0.1903, 0.8012]], "relaxed_in": "r²SCAN", "starting_structure": "a calculated one from the Materials Project"}, "values": {"stable_charges": null, "transition_levels": null, "formation_energy_with_fermi_level_at_valence_band_top_eV": null, "formation_energy_with_fermi_level_in_mid_gap_eV": null}, "ground_state": {"method": "r²SCAN", "program": "our DFT code", "energy_above_hull_meV_per_atom": 0, "magnetic_order": "none"}, "notes_on_the_results": {"notes": ["The band edges are HSE06's, by our DFT code, 5.8 eV apart. Aligned by the mean electrostatic potential, HSE06's valence-band top lies 0.91 eV below r²SCAN's, and its conduction-band bottom 0.31 eV above r²SCAN's, whose gap is 4.59 eV with the supercell's settings. Unless it is said below, a deep level stays put while those edges move, so its depth changes by that edge's shift.", "The defect's levels aren't settled, since at a charge of +2 the whole cell rearranged. Started from the same rearrangement, the perfect supercell gains nothing that matters in PBEsol, so the rearrangement is the defect's own, and reaches too far for this cell.", "The study goes on without counting those runs of the defect, so none of the numbers below is settled. As the Fermi level rises through the gap, the defect's charge goes from +2 to 0, then −1, then −2. (+2/0) isn't settled: at a charge of +1, its electron might trap itself in so polar a crystal, and no distortion that would trap it was calculated. Whatever that state's energy, the charges +2 and 0 cross 0.73 eV above the valence-band top and 5.08 eV below the conduction-band bottom. The charge of 0 may not be stable at all, since the state at a charge of +1 may lie lower. (0/−1) isn't settled: it comes out 1.22 eV above the valence-band top and 4.59 eV below the conduction-band bottom, but would move towards the trapped hole's level by as much as that one is too deep. The crossing (0/−2) doesn't depend on that, and lies 1.83 eV above the valence-band top. (−1/−2) lies 2.44 eV above the valence-band top and 3.37 eV below the conduction-band bottom: its hole traps itself on a single O (one with 1 Si and 2 Sr neighbours). That comes from the closed shell's own orbital, counted from the band edge, which avoids the self-interaction that spreads such a carrier. This level moves with that edge, so HSE06's shift is no part of its depth.", "At a charge of −2, its 4 nearest O (at first 1.95 Å away) move about 0.15 Å outwards. At a charge of 0, its 4 nearest O (at first 1.95 Å away) move by up to 0.1 Å outwards and 0.3 Å inwards, and two O have formed a bond of 1.50 Å. At a charge of +2, one O atom nearby moves 1.0 Å, and then has 1 O at 1.51 Å and 1 Si at 1.74 Å, while 7 other O atoms move 0.5 to 1.0 Å, and 4 atoms have between them formed 2 O–O bonds of 1.51 Å. At a charge of −1 the defect has the trapped hole. 81% of its orbital is on one O, with 6% on another O nearby. The first O's bond to Si, of 1.60 Å, lengthens by 0.08 Å, and its 2 bonds to Sr, of 2.47 to 2.50 Å, lengthen by between 0.15 and 0.29 Å.", "Formation energy, not settled: 2.73 eV with the Fermi level in mid-gap (3.42 eV at the valence-band top and −3.08 eV at the conduction-band bottom), under the conditions of growth that favour the defect most, with a chemical potential, counted from the element at 0 K, of −2.44 eV for Zn, in equilibrium with O₂ gas at 1000 K and 1 bar and solid SrSiO₃ from the Materials Project. Under the conditions that favour it least, it costs 2.44 eV more. Where the energy is below zero, the defect would form until it had moved the Fermi level.", "At a charge of −1 the defect can capture an electron from the conduction-band bottom, which frees 3.37 eV. Its luminescence isn't settled, since its levels aren't, so these numbers are only for information. The atoms then move, by 3.2 amu^½ Å in mass-weighted distance, and give 1.29 eV to phonons, so the emission peaks at 2.08 eV. Of that relaxation, 0.46 eV is the correction for the cell's size, mostly for the ions' polarisation beyond it. The motion and its forces are only those within the cell. By the forces that set off that motion, the phonons' mean energy is 74 meV, and so the Huang–Rhys factor is 17. That makes the band 0.73 eV wide at half its height in the cold, and 0.77 eV at 300 K. The two states' parabolas cross 0.84 eV up, which is the classical barrier to capture without light. Any error in HSE06's gap passes into these energies.", "At a charge of +2 at least one starting structure didn't settle, or rearranged the whole cell, and is left out. At a charge of 0 or above, the vacancy's holes can bond the anions around it in many ways. So further starting structures brought those anions together, or moved one towards the empty site. The most promising new structures, if any, were also relaxed in r²SCAN, and count where it finds them clearly lower. A still lower one isn't ruled out.", "These further numbers aren't settled. Another state at a charge of +2 isn't counted, since the whole cell rearranged. A state at a charge of +1 isn't counted, since this method can't put a further, loosely held hole on the same footing as the trapped first one. If they are counted, then by r²SCAN's own states, at +2, +1, 0, −1 and −2, without the trapped one, (+2/0) lies 1.06 eV above the valence-band top, and the metastable (+2/+1) lies 2.05 eV above the valence-band top. A carrier in a wide orbital is counted from its band edge there, and moves with it from r²SCAN to HSE06. The energy of so spread a hole depends on the cell. At its one k-point, the perfect crystal's highest filled level lies 0.18 eV below the valence-band top."], "on_the_method": {"known_error": "This sort of defect wasn't checked systematically, but donors' levels deeper than 0.1 eV were 0.4 eV from measured ones on average, and anion vacancies' 0.6 eV; formation energies were 0.5 eV off for Schottky and Frenkel pairs, nearly all in halides, and a like calculation of neutral oxygen vacancies was 0.8 eV off."}}, "run_times": {"this_property": ["Our DFT code, r²SCAN single point (24 atoms, 24 k-points): 7 s on 4 vCPUs (AMD EPYC 9R45).", "Our DFT code, HSE06 single point (24 atoms, 16 k-points): 37 s on 16 vCPUs (Intel Xeon).", "Our DFT code, r²SCAN single point with band energies (24 atoms, 54 k-points, bands at 4 k-points): 20 s on 4 vCPUs (Intel Xeon).", "Our DFT code, r²SCAN DFPT Γ-point phonons, permittivity and Born charges with their ground state (24 atoms, 24 k-points, further k-points of its own for the field's response): 2.5 min on 4 vCPUs (Intel Xeon 6975P-C).", "pydefect, finite-size charge corrections, 30 runs: 2 to 3 s each on 4 vCPUs, summing to 69 s.", "Its runs, timed or not, include those on the perfect crystal, and any on an element, but not those behind its hull of competing phases."]}}